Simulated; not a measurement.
{"formula": "Cr3B7O13F", "space_group": "F-43c", "property": "effective masses", "method": {"name": "r²SCAN+U without spin–orbit coupling or phonons, as the bare bands' conductivity masses, averaged over each edge's carriers at 300 K", "program": "The DFT code and BoltzTraP2 26.3.1"}, "notes": ["The distance to the next band is the least at one k-point, among the states within 0.1 eV of the edge.", "The masses are averaged over magnetic domains.", "The moments are held in their order, which a real crystal may have lost at 300 K. Another order, even of nearly the same energy, can halve or double a heavy mass.", "Values are capped at 50 mₑ. A heavier mass is only rough, and the interpolation's noise can make it far too light.", "These masses can depend strongly on the U, and with the same U two codes differed by a quarter in one of our tests. Real carriers in such a crystal may hop as small polarons, which are left out.", "The remaining notes are on the crystal's structure and ground state.", "In our tests on oxides, the gap in r²SCAN with a U missed measured ones by 0.5 eV on average, and was about as often too wide as too narrow.", "r²SCAN+U can choose the wrong magnetic order, or give one to a crystal that really has none."], "caution": "Some of these results are doubtful; see the notes after them.", "values": {"electron_mass_mₑ": 35, "electron_density_of_states_mass_mₑ": 21, "effective_density_of_conduction_states_at_300_K_per_cm3": 2.5e+21, "conduction_bottom_at": "X", "distance_to_the_next_conduction_band_of_its_spin_eV": 0.0, "hole_mass_mₑ": "over 50", "hole_density_of_states_mass_mₑ": 33, "effective_density_of_valence_states_at_300_K_per_cm3": 4.8e+21, "valence_top_at": "L", "distance_to_the_next_valence_band_of_its_spin_eV": 0.0}, "structure": {"cell": {"a": 12.074}, "sites": [["Cr", "24c", 0, 0.25, 0.25], ["B", "24d", 0.25, 0, 0], ["B", "32e", 0.0801, 0.0801, 0.0801], ["O", "8a", 0, 0, 0], ["O", "96h", 0.0188, 0.0969, 0.1799], ["F", "8b", 0.25, 0.25, 0.25]], "relaxed_in": "r²SCAN+U (U = 1 eV on Cr)", "starting_structure": "a calculated one from the Alexandria database"}, "ground_state": {"method": "r²SCAN+U", "program": "dft", "energy_above_hull_meV_per_atom": 7, "magnetic_order": "antiferromagnetic", "kind_of_order_is_decided_in_this_method": false}, "notes_on_the_results": {"notes": ["The valence band comes within 0.02 eV of its top at X too.", "Holes, whose edge lies at L: 65 mₑ in all directions. Their band comes within 0.02 eV of that edge at X, where the gap counts as direct. Their density-of-states mass, with all bands and valleys, is 33.2 mₑ. Two bands of one spin meet at the edge, to within 5 meV.", "HSE06 puts the conduction bottom at L, so the electrons' masses may differ from these.", "The remaining notes are on the crystal's structure and ground state.", "The lowest calculated mixture of competing phases rests on the fitted energy of Cr, with which that metal's compounds are usually off by 0.1 eV for each of its atoms, and seldom by over 0.3. Alloys and other metal-rich compounds of Cr are left out in r²SCAN+U, and one of them might lower the mixture.", "The magnetic order is undecided, since the lowest states are too close to rank with confidence.", "The gap depends on the order: in r²SCAN+U and on the same k-points, another state, with a net moment of 4.0 μB per formula unit, has a gap that is 0.36 eV narrower."], "on_the_method": {"known_error": "We have no test on magnets or on bands as narrow as its electrons' and holes', whose masses depend strongly on the functional and the U, and whose real carriers often hop as small polarons."}}, "run_times": {"this_property": ["r²SCAN+U single point with band energies, 5 runs (48 atoms, 108 k-points, spin-polarised): from 38 s (bands at 1 k-point) to 6.9 min (bands at 320 k-points) on 16 vCPUs (AMD EPYC), summing to 18 min.", "BoltzTraP2, band interpolation and Boltzmann transport (48 atoms, 16 bands, 126 irreducible k-points): 5 s on 4 vCPUs (Intel Xeon).", "Together these used 4.8 vCPU-hours."]}}